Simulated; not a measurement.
{"formula": "NiPt3", "space_group": "P6_3/mmc", "property": "surface energy and work function", "of": {"face": "(0 0 0 1)", "termination": "NiPt3, with NiPt3 at 2.28 Å beneath it as cut"}, "method": {"name": "r²SCAN on a slab", "program": "dft", "known_error": "In our r²SCAN tests on four faces of Fe and Ni, work functions were 0.25 to 1.0 eV too low, and Fe's mean surface energy matched measurement; other magnets' are untested."}, "notes": ["The slab was started in the crystal's magnetic order, and no other was tried at the face.", "The surface stress is rough: in our test on one face of a metal, it went from 0.8 to 1.9 N/m with the mesh and the thickness.", "The moments are sizes, for each element's outermost atoms, however deep those lie. Each is within a sphere whose radius is about 0.4 of its atom's shortest bond, so a change in that bond at the face changes the value by that alone.", "The cut breaks 23.6 Ni–Pt (2.75 to 2.76 Å) and 23.6 Pt–Pt (2.76 to 2.77 Å) bonds per nm², for the two new faces together.", "The slab is bare and stoichiometric. A learned potential (PET-OMat) chose its cut and starting positions, from which r²SCAN relaxed it. A reconstruction may have been missed, and no other thickness was tried.", "The values leave out spin–orbit coupling.", "The remaining notes are on the crystal's structure and ground state.", "r²SCAN can give a metal moments that are too large, or that the real one lacks, and can choose the wrong order."], "caution": "The crystal's structure or ground state is in some doubt; see the notes after the results.", "values": {"surface_energy_J_per_m2": 1.58, "work_function_eV": 5.44, "tensile_surface_stress_averaged_over_directions_N_per_m": 3.7, "outer_atoms_move_out_from_slab_middle_A": {"Ni": -0.03, "Pt": -0.01}, "moment_within_spheres_of_topmost_atoms_μB": {"Ni": 1.2}, "their_moment_within_spheres_in_the_crystal_μB": {"Ni": 1.15}}, "structure": {"cell": {"a": 5.412, "c": 4.557}, "sites": [["Ni", "2c", "1/3", "2/3", 0.25], ["Pt", "6h", 0.8325, 0.665, 0.25]], "relaxed_in": "r²SCAN", "starting_structure": "a calculated one from the Alexandria database", "slab": {"atoms": 48, "thickness_A": 13.7, "surface_cell": {"a": 5.43, "b": 9.35, "gamma": 90.0}}}, "ground_state": {"method": "r²SCAN", "program": "dft", "energy_above_hull_meV_per_atom": 81, "magnetic_order": "antiferromagnetic"}, "notes_on_the_results": {"notes": ["The remaining notes are on the crystal's structure and ground state.", "Another structure of this formula, one built by analogy with a form of CoPt₃, in space group R-3m, lies 78 meV per atom below the crystal.", "In its magnetic order, a distortion strains the crystal by up to 0.2%, which is averaged out in the structure that is given."]}, "run_times": {"this_property": ["The learned potential PET-OMat, first guess at the structure, which DFT may not use (16 atoms): 8 s on 4 vCPUs (AMD EPYC).", "The learned potential PET-OMat, screening and relaxations of candidate slabs, 3 runs (at most 96 atoms): from 63 s (1 face) to 3.3 min (9 faces) on 16 vCPUs, summing to 6.1 min.", "r²SCAN relaxation in a fixed cell, 4 runs (spin-polarised, cell with vacuum): from 83 s (32 atoms, 56 k-points, 6 steps) to 6.5 min (64 atoms, 24 k-points, 6 steps) on 16 vCPUs, summing to 12 min.", "r²SCAN single point, 7 runs (spin-polarised): from 42 s (16 atoms, 900 k-points) to 4.2 min (64 atoms, 48 k-points, cell with vacuum) on 16 vCPUs (AMD EPYC), summing to 13 min.", "Together these used 8.5 vCPU-hours.", "These runs were for 4 cuts of its faces together."]}}